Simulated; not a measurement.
{"formula": "K2Np(PO4)2", "space_group": "P-3", "property": "band gap", "method": {"name": "HSE06, without phonons or spin–orbit coupling", "program": "dft", "known_error": "We have no test on such magnets, and in our tests on four magnetic dioxides of actinides HSE06 missed the measured gap by 0.3 eV on average."}, "notes": ["Whether the gap is direct is judged in the zone of the magnetic cell, which is twice as large as the crystal's primitive cell and folds its bands.", "Spin–orbit coupling, which is left out, splits a partly filled f shell, and may change this gap markedly.", "The remaining notes are on the crystal's structure and ground state.", "A partly filled 5f shell has several states in r²SCAN, and a calculation can end in one that is up to 0.1 eV per atom above the lowest, with another gap and another ranking of the magnetic orders.", "The ground state's moments on neptunium are the spins alone, without the orbital moments that spin–orbit coupling brings. The real moments on neptunium, and their order, may be quite different, or they may vanish.", "r²SCAN puts the filled 5f levels of neptunium too high and the empty ones too low, so the real gap may be much wider than r²SCAN's, as it was by 1.5 to 2 eV in our tests of three dioxides.", "r²SCAN can choose the wrong magnetic order, or give one to a crystal that really has none."], "caution": "The crystal's structure or ground state is in some doubt; see the notes after the results.", "values": {"band_gap_eV": 4.05, "gap_type": "direct", "least_direct_gap_eV": 4.05, "band_gap_with_spin_orbit_eV": null}, "structure": {"cell": {"a": 5.198, "c": 9.375}, "sites": [["K", "2d", "1/3", "2/3", 0.3562], ["Np", "1a", 0, 0, 0], ["P", "2d", "1/3", "2/3", 0.7973], ["O", "2d", "1/3", "2/3", 0.6361], ["O", "6g", 0.0689, 0.374, 0.8554]], "relaxed_in": "r²SCAN", "starting_structure": "a guess, made by putting other elements into another crystal's structure, and relaxing or resizing it with learned potentials"}, "ground_state": {"method": "r²SCAN", "program": "dft", "energy_above_hull_meV_per_atom": 0, "band_gap_eV": 1.99, "band_gap_with_spin_orbit_eV": 1.87, "magnetic_order": "antiferromagnetic", "kind_of_order_is_decided_in_this_method": false}, "notes_on_the_results": {"notes": ["HSE06 with spin–orbit coupling isn't set up here for magnets. The change that the coupling makes in r²SCAN would leave a gap of 3.93 eV, but what it does to this partly filled shell there needn't hold in HSE06.", "The remaining notes are on the crystal's structure and ground state.", "The magnetic order is undecided, since the states that were compared may fill their orbitals differently."]}, "run_times": {"this_property": ["HSE06 single point with band energies, 2 runs (26 atoms, 16 k-points, bands at 4 k-points, spin-polarised): 9.9 to 12 min each on 16 vCPUs (Intel Xeon).", "PBEsol+U single point, 2 runs (26 atoms, 8 k-points, spin-polarised): 14 s to 3.4 min each on 4 vCPUs (Intel Xeon).", "PBEsol+U search for the lowest filling of the orbitals (26 atoms, 8 k-points, spin-polarised, light settings): 3.1 min on 4 vCPUs (Intel Xeon).", "Together these used 6.4 vCPU-hours."]}}